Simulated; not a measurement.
{"formula": "IrIn6Ge2", "space_group": "P-62m", "property": "orbital make-up of the electronic states", "method": {"name": "r²SCAN, with Löwdin's projections of the states", "program": "our DFT code", "known_error": "In our tests on 61 crystals, our DFT code and VASP agreed within 0.05 eV on a centre and 1 point on a share nine times in ten, but another choice of orbitals often changes a share by 10 to 60% of itself, and typically moves a centre by 0.1 eV, or by 0.3 for an early metal's d and 0.7 for a metal's p."}, "notes": ["Our DFT code projects the states on free atoms' orbitals, made orthogonal by Löwdin's method, and our own script averages over energy, so counts and shares are approximate.", "A shell's centre is the mean energy of the middle 80% of its filled states, over all its element's atoms, and its marks are the means around their 10% and 90% points. Its count includes its share of the bonds, so a formally empty shell has one too.", "Energies are from the Fermi level, and states are counted down to −12 eV, or −17 for In 5s, In 5p, Ge 4s and Ge 4p. A shell may have gaps between its marks, so its centre is a mean and needn't be a level. Weight in a distant band can pull a mark far out, and the centre too.", "Densities of states are of both spins, and are converged to about 5%, except beside narrow peaks and in dips. Those at the Fermi level are averaged over about 0.1 eV, so beside a steep edge they take in its tail.", "The rest of the states lies in shells that aren't named, such as most elements' outer s, or in no orbital, as between the atoms. Most metals' empty p shells aren't projected on, so their neighbours' counts and shares take in part of that weight.", "These states are calculated without spin–orbit coupling, which would split In 5p and Ir 5d."], "values": {"filled_shells": {"Ir 5d": {"electrons_per_atom": 8.2, "centre_eV": -2.7, "lower_mark_eV": -4.6, "upper_mark_eV": -1.3}, "In 5s": {"electrons_per_atom": 1.2, "centre_eV": -5.1, "lower_mark_eV": -9.3, "upper_mark_eV": -1.1}, "In 5p": {"electrons_per_atom": 1.7, "centre_eV": -4.2, "lower_mark_eV": -9.5, "upper_mark_eV": -0.8}, "Ge 4s": {"electrons_per_atom": 1.4, "centre_eV": -8.08, "lower_mark_eV": -10.6, "upper_mark_eV": -3.3}, "Ge 4p": {"electrons_per_atom": 2.8, "centre_eV": -3.04, "lower_mark_eV": -7.0, "upper_mark_eV": -0.7}}, "states_at_the_fermi_level_per_eV_per_atom": 0.29, "mean_states_per_eV_per_atom_in_ranges_from_the_fermi_level": {"−1.5 to 0 eV": 0.44, "−0.3 to 0 eV": 0.29, "0 to 0.3 eV": 0.34, "0 to 1.5 eV": 0.39}, "shares_at_the_fermi_level_percent": {"In 5p": 34, "In 5s": 24, "Ge 4p": 23, "Ir 5d": 12, "Ge 4s": 3, "the rest": 4}, "states_at_the_fermi_level_per_eV_per_atom_of_its_element": {"Ir 5d": 0.31, "In 5s": 0.1, "In 5p": 0.15, "Ge 4s": 0.041, "Ge 4p": 0.3}}, "structure": {"cell": {"a": 7.42, "c": 4.172}, "sites": [["Ir", "1a", 0, 0, 0], ["In", "3f", 0.3795, 0, 0], ["In", "3g", 0.7476, 0, 0.5], ["Ge", "2d", "1/3", "2/3", 0.5]], "relaxed_in": "r²SCAN", "starting_structure": "a calculated one from the Alexandria database"}, "ground_state": {"method": "r²SCAN", "program": "our DFT code", "energy_above_hull_meV_per_atom": 95, "magnetic_order": "none"}, "notes_on_the_results": {"notes": ["Within 1.5 eV of the Fermi level the density of states, per eV and atom and averaged over about 0.1 eV, is highest (0.73) at the lower end of that range. Within 1.5 eV of the Fermi level it is lowest (0.28) at −0.25 eV."]}, "run_times": {"this_property": ["Our DFT code, r²SCAN single point with density of states (9 atoms, 324 k-points, 1,600-point k-mesh for the density of states): 17 s on 16 vCPUs (AMD EPYC)."]}}